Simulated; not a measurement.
{"formula": "Ba4YRu3O12", "space_group": "Cm", "property": "relaxed structure and formation energy", "method": {"name": "r²SCAN", "program": "dft", "known_error": "On oxides and halides in our tests, it missed measured formation enthalpies by 0.07 eV per atom and volumes by 1% on average. Its competing phases and elements may have used any of our builds. Put on one zero, their energies agreed within 0.13 meV per atom in nine of ten, but about one magnetic run in fifty ended in another state."}, "notes": ["A learned potential took the relaxation's first steps, and DFT finished it. No distortion of lower symmetry was looked for, except any that an order of spins or orbitals brings, so the crystal may be unstable against one.", "The hull is built from a list of measured and predicted phases of these elements, in the same method. Most of those were relaxed by a learned potential and then loosely by DFT, which in a few left the potential's cell as it was.", "In our tests the cohesive energies of 22 transition metals missed by 0.4 eV per atom on average, and a compound carries its elements' errors in proportion.", "A label such as Ba1 counts that element's sites, in the structure's order.", "The crystal's structure is within 0.1 Å of space group C2/m.", "The formation energy is relative to bcc Ba, hcp Y (ferromagnetic in r²SCAN, unlike the real metal; the moments lower that metal by about 40 meV per Y atom), hcp Ru and O₂ molecules.", "Its gap is called direct or indirect in the zone of the magnetic cell, which is twice as large as the crystal's primitive cell and folds its bands.", "The calculation leaves out spin–orbit coupling, which is strong on Ru, and can change or remove the moments, and with them the order and any gap.", "r²SCAN can choose the wrong magnetic order, or give one to a crystal that really has none."], "caution": "Some of these results are doubtful; see the notes after them.", "structure": {"cell": {"a": 10.228, "b": 5.876, "c": 10.216, "beta": 108.63}, "sites": [["Ba", "2a", 0, 0, 0], ["Ba", "2a", 0.1566, 0, 0.4605], ["Ba", "2a", 0.414, 0, 0.243], ["Ba", "2a", 0.5739, 0, 0.7069], ["Y", "2a", 0.2866, 0, 0.8531], ["Ru", "2a", 0.6956, 0, 0.0932], ["Ru", "2a", 0.7858, 0, 0.3516], ["Ru", "2a", 0.8778, 0, 0.6128], ["O", "2a", 0.073, 0, 0.7093], ["O", "2a", 0.5, 0, 0.9974], ["O", "2a", 0.6786, 0, 0.49], ["O", "2a", 0.895, 0, 0.2155], ["O", "4b", 0.1664, 0.2639, 0.2288], ["O", "4b", 0.2304, 0.2646, 0.9782], ["O", "4b", 0.3431, 0.2644, 0.727], ["O", "4b", 0.4079, 0.2694, 0.4763]], "relaxed_in": "r²SCAN", "before_relaxation": {"source": "a guess, made by putting other elements into another crystal's structure, and relaxing or resizing it with learned potentials", "space_group": "R-3m", "cell": {"a": 5.864, "c": 29.097}, "sites": [["Ba", "6c", 0, 0, 0.1299], ["Ba", "6c", 0, 0, 0.2856], ["Y", "3a", 0, 0, 0], ["Ru", "3b", 0, 0, 0.5], ["Ru", "6c", 0, 0, 0.4135], ["O", "18h", 0.1549, 0.8451, 0.4577], ["O", "18h", 0.157, 0.843, 0.623]]}}, "values": {"formation_energy_eV_per_atom": -2.397, "energy_above_hull_meV_per_atom": 5, "cohesive_energy_eV_per_atom": 5.66, "band_gap_eV": 0.4, "gap_is_direct": true, "least_direct_gap_eV": 0.4, "density_g_per_cm3": 6.47, "volume_Å3_per_atom": 14.55, "magnetic_order": "antiferromagnetic", "kind_of_order_is_decided_in_this_method": true, "net_moment_μB_per_formula_unit": 0.0, "dimensions_of_bonding": 3, "is_polar": false, "nearest_neighbours_Å": {"Ru–O": 1.92, "Y–O": 2.2, "Ba–O": 2.74}, "neighbours": {"Ba1, Ba2, Ba3 and Ba4": "12 O at 2.74 to 3.29 Å", "Y": "6 O (2 at 2.20 and 4 at 2.21 Å) [YO₆ octahedron]", "Ru1 and Ru3": "6 O at 1.92 to 2.05 Å and 1 Ru at 2.50 to 2.53 Å [RuO₆ octahedron, angles 83 to 93°]", "Ru2": "6 O (4 at 2.00, 1 at 2.04 and 1 at 2.05 Å) and 2 Ru at 2.50 and 2.53 Å [RuO₆ octahedron, angles 85 to 95°]", "O1, O2, O6 and O7": "1 Ru at 1.92 to 1.93 Å, 1 Y at 2.20 to 2.21 Å and 4 Ba at 2.89 to 3.29 Å", "O3, O4, O5 and O8": "2 Ru at 2.00 to 2.05 Å (76 to 78° apart) and 4 Ba at 2.74 to 3.05 Å"}, "shortest_distances_of_other_pairs_Å": {"Ba–Ru": 3.51, "Ba–Y": 3.68, "Ba–Ba": 3.95}, "lowest_mixture_of_other_formulas": [{"formula": "Ba3YRu2O9", "space_group": "P6_3/mmc", "share_of_atoms": 0.75, "formation_energy_eV_per_atom": -2.52, "structure_is_from": "the Materials Project"}, {"formula": "BaRuO3", "space_group": "P6_3/mmc", "share_of_atoms": 0.25, "formation_energy_eV_per_atom": -2.047, "structure_is_from": "the Materials Project"}], "energy_above_that_mixture_meV_per_atom": 5}, "notes_on_the_results": {"notes": ["The crystal's relaxation began in space group R-3m with 20 atoms in the primitive cell, and didn't keep that symmetry.", "Through their 12 O, Ba1 and Ba4 each share faces with 7 Ba, 3 Y and 4 Ru, and corners with 9 Ba and 3 Ru. Through their 12 O, Ba2 and Ba3 each share faces with 7 Ba, 1 Y and 6 Ru, and corners with 9 Ba and 3 Ru. Through its 6 O, Y shares faces with 8 Ba, and corners with 6 Ru. Through their 6 O, Ru1 and Ru3 each share faces with 7 Ba and 1 Ru, and corners with 3 Ba and 3 Y. Through its 6 O, Ru2 shares faces with 6 Ba and 2 Ru, and corners with 6 Ba.", "No other structure of this formula was found to lie lower.", "Without a U, the gap in r²SCAN of a compound with moments on an open d shell can be several times too narrow."]}, "run_times": {"relaxation_and_ground_state": ["The learned potential PET-MAD, first guess at the structure, which DFT may not use (20 atoms): 12 s on 4 vCPUs (AMD EPYC).", "r²SCAN single point, 3 runs (20 atoms): from 14 s (108 k-points, light settings) to 23 s (64 k-points, spin-polarised, light settings) on 4 vCPUs (AMD EPYC), summing to 59 s.", "r²SCAN single point, 17 runs (spin-polarised): from 9 s (20 atoms, 108 k-points, light settings) to 69 s (40 atoms, 80 k-points) on 16 vCPUs (AMD EPYC), summing to 7.3 min.", "r²SCAN relaxation, 3 runs (spin-polarised): from 30 s (20 atoms, 196 k-points, 7 steps) to 1.9 min (40 atoms, 32 k-points, 8 steps) on 16 vCPUs (AMD EPYC), summing to 3.1 min.", "r²SCAN single point (20 atoms, 108 k-points, spin-polarised, light settings): 23 s on 16 vCPUs (AMD EPYC).", "r²SCAN single point with band energies, 2 runs (40 atoms, 80 k-points, spin-polarised): 87 s (bands at 10 k-points) and 3.9 min (bands at 95 k-points) on 16 vCPUs (AMD EPYC).", "Together these used 4.4 vCPU-hours."]}}